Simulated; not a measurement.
{"formula": "U3Co2Ge7", "space_group": "Cmmm", "property": "relaxed structure and formation energy", "method": {"name": "r²SCAN", "program": "dft", "known_error": "On compounds of Pa to Cm in our tests, with or without rVV10, it missed over 50 measured formation enthalpies by 0.07 to 0.08 eV per atom and 147 volumes by 2.2% on average."}, "notes": ["A learned potential took the relaxation's first steps, and DFT finished it. No distortion of lower symmetry was looked for, except any that an order of spins or orbitals brings, so the crystal may be unstable against one.", "The values with spin–orbit coupling rest on a further run, with no atom moved and the spins started along c. All the others leave it out. With Pa to Cm we haven't tested the coupling's effect on the formation energy, which can differ much between functionals.", "The hull is built from a list of measured and predicted phases of these elements, in the same method. Most of those were relaxed by a learned potential and then loosely by DFT, which in a few left the potential's cell as it was.", "In our tests the cohesive energies of 22 transition metals missed by 0.4 eV per atom on average, and a compound carries its elements' errors in proportion.", "In our tests the cohesive energies of Th to Cm missed by up to 1 eV per atom.", "The states at the Fermi level are averaged over about 0.1 eV.", "A label such as U1 counts that element's sites, in the structure's order.", "Our list of phases has no other structure of this formula, so none was compared.", "r²SCAN puts the magnetic metals Cr, Fe and Co too low in energy beside many of their compounds, so one that has been made can seem unstable, most of all where that element is among its competing phases. In our tests, the formation energies of CoSb, Co₂P, Zr₂Co, HfCo₂, FeGe, FeSi and Cr₃Si lay about 0.1 to 0.2 eV per atom above measured ones, but those of Pt's alloys with Cr or Fe (CrPt₃, FePt, FePt₃ and Fe₃Pt) lay about as far below.", "A partly filled 5f shell has several states in r²SCAN, and a calculation can end in one that is up to 0.1 eV per atom above the lowest, with another gap and another ranking of the magnetic orders. In our tests, r²SCAN's volumes for metals with moments on uranium ran from 4% too small to 7% too large.", "The moments on uranium are the spins alone, without the orbital moment, which opposes the spin and is usually as large or larger. The real moments on uranium, and their order, may be quite different, and in many such metals they vanish.", "Uranium has no stable isotope, so this crystal is radioactive.", "DFT can miss strong correlation in the 5f bands of uranium, so the real states at the Fermi level may be quite different.", "r²SCAN can give a metal moments that are too large, or that the real one lacks, and can choose the wrong order."], "caution": "Some of these results are doubtful; see the notes after them.", "values": {"formation_energy_eV_per_atom": -0.397, "energy_above_hull_meV_per_atom": 0, "cohesive_energy_eV_per_atom": 4.81, "band_gap_eV": 0.0, "states_at_fermi_level_per_eV_per_atom": 0.4, "unenhanced_sommerfeld_coefficient_mJ_per_K2_per_mol_of_atoms": 0.95, "density_g_per_cm3": 10.21, "volume_Å3_per_atom": 18.16, "magnetic_order": "antiferromagnetic", "kind_of_order_is_decided_in_this_method": true, "net_moment_μB_per_formula_unit": 0.0, "formation_energy_with_spin_orbit_eV_per_atom": -0.398, "band_gap_with_spin_orbit_eV": 0.0, "states_at_fermi_level_with_spin_orbit_per_eV_per_atom": 0.46, "dimensions_of_bonding": 3, "is_polar": false, "nearest_neighbours_Å": {"Co–Ge": 2.31, "U–Ge": 2.93}, "neighbours": {"U1": "12 Ge (4 at 2.93, 4 at 3.03 and 4 at 3.06 Å) and 2 Co at 3.28 Å", "U2": "10 Ge at 3.07 to 3.23 Å and 4 Co at 3.24 Å", "Co": "5 Ge (3 at 2.31 and 2 at 2.32 Å) and 5 U (4 at 3.24 and 1 at 3.28 Å)", "Ge1": "4 U at 2.93 Å and 8 Ge at 3.05 Å [cuboctahedron]", "Ge2": "1 Co at 2.31 Å, 2 Ge at 2.57 Å and 6 U (4 at 3.07 and 2 at 3.23 Å)", "Ge3 and Ge4": "2 Co at 2.31 to 2.32 Å (126 to 127° apart), 6 Ge at 2.93 to 3.05 Å and 4 U at 3.03 to 3.21 Å"}, "shortest_distances_of_other_pairs_Å": {"U–U": 3.96}, "lowest_mixture_of_other_formulas": [{"formula": "UCo2Ge2", "space_group": "I4/mmm", "share_of_atoms": 0.417, "formation_energy_eV_per_atom": -0.407, "structure_is_from": "the Materials Project"}, {"formula": "UGe3", "space_group": "Pm-3m", "share_of_atoms": 0.333, "formation_energy_eV_per_atom": -0.318, "structure_is_from": "the Materials Project"}, {"formula": "UGe2", "space_group": "Cmmm", "share_of_atoms": 0.25, "formation_energy_eV_per_atom": -0.398, "structure_is_from": "the Materials Project"}], "energy_above_that_mixture_meV_per_atom": -22}, "structure": {"cell": {"a": 4.115, "b": 25.443, "c": 4.163}, "sites": [["U", "2a", 0, 0, 0], ["U", "4j", 0, 0.3165, 0.5], ["Co", "4i", 0, 0.129, 0], ["Ge", "2c", 0.5, 0, 0.5], ["Ge", "4i", 0, 0.2196, 0], ["Ge", "4i", 0, 0.4125, 0], ["Ge", "4j", 0, 0.0883, 0.5]], "relaxed_in": "r²SCAN", "before_relaxation": {"source": "a calculated one from the Materials Project", "space_group": "Cmmm", "cell": {"a": 4.145, "b": 24.916, "c": 4.178}, "sites": [["U", "2a", 0, 0, 0], ["U", "4j", 0, 0.3142, 0.5], ["Co", "4i", 0, 0.1277, 0], ["Ge", "2c", 0.5, 0, 0.5], ["Ge", "4i", 0, 0.2203, 0], ["Ge", "4i", 0, 0.4129, 0], ["Ge", "4j", 0, 0.088, 0.5]]}}, "notes_on_the_results": {"notes": ["The formation energy is relative to α-U, ferromagnetic fcc Co (lower in r²SCAN than its usual form) and diamond Ge.", "The relaxed crystal is itself among the listed phases, one from the Materials Project, and the Materials Project or the COD lists a sample in its space group.", "In its magnetic order, a distortion strains the crystal by up to 0.4% and shifts atoms by up to 0.04 Å, which is averaged out in the structure that is given."]}, "run_times": {"relaxation_and_ground_state": ["r²SCAN single point, 2 runs (12 atoms): 54 s (200 k-points, light settings) and 78 s (42 k-points, spin-polarised) on 4 vCPUs (AMD EPYC).", "r²SCAN single point, 15 runs (spin-polarised): from 41 s (12 atoms, 200 k-points, light settings) to 28 min (24 atoms, 120 k-points, light settings) on 16 vCPUs (AMD EPYC), summing to 61 min.", "r²SCAN single point, 2 runs (24 atoms, spin-polarised): 21 min (120 k-points, light settings) and 42 min (225 k-points) on 32 vCPUs (Intel Xeon).", "r²SCAN relaxation, 2 runs (spin-polarised): 2.9 min (12 atoms, 243 k-points, 6 steps) and 12 min (24 atoms, 135 k-points, 9 steps) on 16 vCPUs (AMD EPYC).", "r²SCAN relaxation (24 atoms, 135 k-points, spin-polarised, 11 steps): 69 min on 32 vCPUs (AMD EPYC).", "r²SCAN relaxation, with its SCF unconverged (24 atoms, 135 k-points, spin-polarised): 7.9 min on 16 vCPUs (AMD EPYC).", "r²SCAN single point, with its SCF unconverged, 2 runs (24 atoms, spin-polarised): 15 min (225 k-points) and 20 min (120 k-points, light settings) on 16 vCPUs (AMD EPYC).", "r²SCAN single point with band energies (24 atoms, 225 k-points, bands at 138 k-points, spin-polarised): 10 min on 16 vCPUs (AMD EPYC).", "r²SCAN single point with density of states (24 atoms, 64 k-points, 512-point k-mesh for the density of states, spin-polarised): 4.8 min on 16 vCPUs (AMD EPYC).", "r²SCAN+SOC single point with density of states (24 atoms, 64 k-points, 512-point k-mesh for the density of states): 49 min on 16 vCPUs (AMD EPYC).", "Together these used 119 vCPU-hours."]}}